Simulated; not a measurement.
{"formula": "NaMnCrF6", "space_group": "P321", "property": "lattice thermal conductivity", "of": {"temperature_K": 600}, "method": {"name": "the phonons' Boltzmann equation with three-phonon, four-phonon and isotope scattering but none by spins, and wave-like tunnelling between branches, on forces from r²SCAN+U", "program": "The DFT code, phono3py 4.13 and FourPhonon 1.3, with our own scripts for the force constants", "known_error": "In our test of r²SCAN near 300 K on 7 crystals with such strongly damped phonons, it was typically a factor of 1.4 from the measured value, and mostly too low. None of those was a metal or a magnet, or held hydrogen."}, "notes": ["The conductivity is a mean over directions, for the perfect lattice as it is at 0 K, whether or not that survives to this temperature.", "The force constants were fitted to the forces in 52 randomly displaced supercells, with Born charges found by perturbation theory with PBEsol+U, on the crystal as relaxed in that, with a U of 2.8 eV on Cr and 3.9 eV on Mn.", "The forces are those of the ferrimagnetic state that was calculated, at 0 K. Heat that the spins carry is left out, and so is their scattering of phonons. That scattering would lower the lattice's part, above all where the spins are disordered. In our test at 300 K, MnF₂, MnO and MnTe, and NiO and Fe₂O₃ with a U, came out at 0.7 to 1.4 times their measured conductivities, but Cr₂O₃ at 3.4 times.", "The strongest bonds set the cubic forces' share, which says little of a loosely held atom.", "The carriers' medians are weighted by the heat that each mode carries, and that of the free path needn't be the product of the other two. These medians follow whichever modes still carry the heat, so more scattering can raise them.", "Branches are counted from the lowest at each wavevector.", "The phonons' mesh has 225 wavevectors, and a listed mode's share of the heat is that of all its equivalent wavevectors together. The modes nearest Γ also stand for the longer waves that the mesh misses, so their shares, and those of the lowest frequencies, depend on the mesh. The four-phonon rates are sampled at random, so the lifetime and share of a mode that is scattered mostly that way can be far off.", "Tunnelling between branches is in the conductivity, and is left out of the shares of the heat and of the medians.", "An element's sites are numbered in the order in which the structure lists them.", "The heat capacity and the diffusivity too are the vibrations' alone.", "Wavevectors q are in the reciprocal axes of the conventional cell.", "The remaining notes are on the crystal's structure and ground state.", "In our tests on five chlorides and bromides, the gap in r²SCAN with a U was up to 1.5 eV too narrow. We have tested no fluoride, whose gap may be several eV too narrow.", "r²SCAN+U can choose the wrong magnetic order, or give one to a crystal that really has none."], "caution": "Some of these results are doubtful; see the notes after them.", "values": {"conductivity_W_per_m_K": 1.4, "conductivity_by_axis_W_per_m_K": {"a": 1.5, "b": 1.5, "c": 1.1}, "isotopically_pure_conductivity_W_per_m_K": 1.4, "conductivity_in_100_nm_grains_W_per_m_K": 1.3, "conductivity_by_axis_within_one_100_nm_grain_W_per_m_K": {"a": 1.4, "b": 1.4, "c": 1.0}, "frequency_below_which_heat_is_carried_in_100_nm_grains_cm-1": {"50%": 45, "90%": 158}, "percent_of_heat_by_the_lowest_three_branches_in_100_nm_grains": 74, "lattice_thermal_diffusivity_mm2_per_s": 0.44, "isochoric_heat_capacity_MJ_per_m3_K": 3.06, "heat_carriers": {"median_free_path_nm": 9.4, "median_speed_km_per_s": 2.3, "median_lifetime_ps": 3.7, "percent_of_heat_capacity_that_carries_half_the_heat": 0.48}, "frequency_below_which_heat_is_carried_cm-1": {"50%": 45, "90%": 140}, "percent_of_heat_by_frequency_cm-1": {"0 to 25": 22, "25 to 50": 38, "50 to 75": 20, "75 to 100": 6, "100 to 125": 2, "125 to 150": 2, "150 to 175": 2, "175 to 200": 1, "200 to 225": 1, "225 to 250": 1, "over 250": 5}, "percent_of_heat_by_branch": {"1": 31, "2": 24, "3": 22, "4": 3, "5": 2, "6": 2, "7 to 81": 17}, "modes_that_carry_the_most_heat": [{"branch": 3, "at": "q = (1/5, 0, 0)", "equivalent_wavevectors": 6, "frequency_cm-1": 45, "speed_km_per_s": 5.0, "lifetime_ps": 4.5, "percent_of_heat": 9.3}, {"branch": 2, "at": "q = (1/5, 0, 0)", "equivalent_wavevectors": 6, "frequency_cm-1": 23, "speed_km_per_s": 2.7, "lifetime_ps": 9.5, "percent_of_heat": 5.7}, {"branch": 1, "at": "q = (1/5, 0, 0)", "equivalent_wavevectors": 6, "frequency_cm-1": 22, "speed_km_per_s": 2.5, "lifetime_ps": 10, "percent_of_heat": 5.1}, {"branch": 1, "at": "q = (0, 1/5, 1/9)", "equivalent_wavevectors": 6, "frequency_cm-1": 24, "speed_km_per_s": 2.2, "lifetime_ps": 14, "percent_of_heat": 4.7}, {"branch": 2, "at": "q = (0, 1/5, 1/9)", "equivalent_wavevectors": 6, "frequency_cm-1": 29, "speed_km_per_s": 2.5, "lifetime_ps": 9.2, "percent_of_heat": 3.8}, {"branch": 1, "at": "q = (1/5, 0, 1/9)", "equivalent_wavevectors": 6, "frequency_cm-1": 25, "speed_km_per_s": 2.4, "lifetime_ps": 9.2, "percent_of_heat": 3.5}, {"branch": 3, "at": "q = (1/5, 0, 1/9)", "equivalent_wavevectors": 6, "frequency_cm-1": 54, "speed_km_per_s": 4.1, "lifetime_ps": 2.8, "percent_of_heat": 3.2}, {"branch": 3, "at": "q = (0, 0, 1/9)", "equivalent_wavevectors": 2, "frequency_cm-1": 30, "speed_km_per_s": 4.0, "lifetime_ps": 7.3, "percent_of_heat": 2.9}], "heat_capacity_weighted_anharmonic_linewidth_percent_of_frequency": 7.7, "cubic_forces_at_classical_thermal_displacements_percent_of_harmonic": 28, "four_phonon_percent_of_heat_carrying_phonons_scattering": 18, "tunnelling_percent_of_conductivity": 47}, "structure": {"cell": {"a": 8.988, "c": 4.983}, "sites": [["Na", "3e", 0.3699, 0, 0], ["Mn", "3f", 0.7014, 0, 0.5], ["Cr", "1a", 0, 0, 0], ["Cr", "2d", "1/3", "2/3", 0.4976], ["F", "6g", 0.097, 0.2011, 0.2214], ["F", "6g", 0.1305, 0.5911, 0.2858], ["F", "6g", 0.2248, 0.4595, 0.708]], "relaxed_in": "r²SCAN+U (U = 1.7 eV on Mn and 1 eV on Cr)", "starting_structure": "a measured one from the Crystallography Open Database"}, "ground_state": {"method": "r²SCAN+U", "program": "dft", "energy_above_hull_meV_per_atom": 0, "magnetic_order": "ferrimagnetic", "kind_of_order_is_decided_in_this_method": false}, "notes_on_the_results": {"notes": ["The conductivity would be 13% higher without four-phonon scattering, and unchanged in the relaxation-time approximation.", "Our own correction for the longest sound waves, which phono3py's mesh samples poorly, gives 10% of the conductivity.", "The grains' walls are taken to scatter every phonon. The conductivity in grains includes 0.64 W/(m K) of tunnelling, which was calculated again with the walls' scattering added to the modes' widths. The values by axis within one grain include tunnelling.", "Tunnelling isn't calculated again for the mean values without four-phonon scattering and with one isotope of each element, but is held at 0.64 W/(m K).", "By the fitted force constants, the lowest optical mode at Γ is 69 cm⁻¹, with 79% of its kinetic energy on F (55% on F1 and 13% on F2) and 20% on Cr (12% on Cr1); and the lowest mode of the waves that double the cell, at M, is 46 cm⁻¹, moving the atoms mostly along c, with 55% of its kinetic energy on F (30% on F1 and 13% on F3), 21% on Mn and 19% on Cr (12% on Cr1). A mode can be low because its atoms are heavy, so these shares needn't show which atom is held most loosely.", "At 600 K its phonons are strongly damped. Heat then also shifts their frequencies, which is left out, and can change the value by a third or more.", "A separate calculation of its harmonic spectrum, by frozen waves, found no imaginary mode at its own wavevectors.", "The remaining notes are on the crystal's structure and ground state.", "The magnetic order is undecided, since the lowest states are too close to rank with confidence.", "The gap depends on the order: in r²SCAN+U and on the same k-points, another state, with opposed spins and no net moment, has a gap that is 0.10 eV wider."]}, "run_times": {"this_property": ["Drawing of randomly displaced supercells: 2 s on 4 vCPUs (AMD EPYC).", "r²SCAN+U single point, 56 runs (spin-polarised): from 16 s (81 atoms, 4 k-points) to 1.9 min (135 atoms, 2×2×2 k-mesh) on 16 vCPUs (AMD EPYC), summing to 36 min.", "PBEsol+U single point (27 atoms, 36 k-points, spin-polarised): 32 s on 4 vCPUs (AMD EPYC).", "PBEsol+U single point (27 atoms, 128 k-points, spin-polarised): 21 s on 16 vCPUs (AMD EPYC).", "PBEsol+U relaxation (27 atoms, 36 k-points, spin-polarised, 5 steps): 19 s on 16 vCPUs (AMD EPYC).", "PBEsol+U single point with band energies, 2 runs (27 atoms, 128 k-points, spin-polarised): 33 s (bands at 41 k-points) and 47 s (bands at 54 k-points) on 16 vCPUs (AMD EPYC).", "PBEsol+U DFPT permittivity and Born charges with their ground state (27 atoms, 36 k-points, further k-points of its own for the field's response, spin-polarised): 34 s on 16 vCPUs (AMD EPYC).", "phono3py and FourPhonon, phonon Boltzmann transport with three-phonon scattering and randomly sampled four-phonon processes, after a fit of force constants to given forces (27 atoms, 225 three-phonon q-points): 4.2 min on 16 vCPUs (AMD EPYC).", "Together these used 11 vCPU-hours."]}}